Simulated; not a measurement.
{"formula": "Sc5SbTe4", "space_group": "I4/m", "property": "plasma frequency and Fermi velocity", "method": {"name": "r²SCAN+rVV10", "program": "The DFT code and BoltzTraP2 26.3.1", "known_error": "In our tests on 28 metals, its plasma frequencies missed the measured ones by 13% in the median and were mostly too high, most of all in the magnets Fe and FeSn, at 1.7 and 2.6 times the measured."}, "notes": ["BoltzTraP2 interpolated the bands from 2547 irreducible k-points. The sums over the Fermi surface are at 300 K, without spin–orbit coupling. The plasma frequency is Drude's, unscreened. All electrons are taken to have one mean free path λ, which isn't calculated. Correlations that make electrons heavier are left out."], "values": {"plasma_frequency_eV": 4.36, "rms_fermi_velocity_1e5_m_per_s": 5.18, "resistivity_times_mean_free_path_1e-16_ohm_m2": 14.1, "lowest_plasma_frequency_eV": 4.23, "highest_plasma_frequency_eV": 4.62, "resistivity_times_mean_free_path_along_best_axis_1e-16_ohm_m2": 13.1, "resistivity_times_mean_free_path_along_worst_axis_1e-16_ohm_m2": 14.6}, "structure": {"cell": {"a": 9.273, "c": 5.858}, "sites": [["Sc", "2a", 0, 0, 0], ["Sc", "8h", 0.2092, 0.4001, 0], ["Sb", "2b", 0, 0, 0.5], ["Te", "8h", 0.0968, 0.6976, 0]], "relaxed_in": "r²SCAN+rVV10", "starting_structure": "a calculated one from the Alexandria database"}, "ground_state": {"method": "r²SCAN+rVV10", "program": "dft", "energy_above_hull_meV_per_atom": 53, "magnetic_order": "none"}, "notes_on_the_results": {"notes": ["The plasma frequency is 4.23 eV in the ab plane and 4.62 along c, with a root mean square of 4.36. On their own k-mesh, these sums have 0.68 states per eV and atom at the Fermi level.", "The resistivity times λ is 14.6 × 10⁻¹⁶ Ω m² in the ab plane and 13.1 along c, with a harmonic mean of 14.1."]}, "run_times": {"this_property": ["r²SCAN+rVV10 single point with band energies, 10 runs (10 atoms, 180 k-points): from 11 s (bands at 50 k-points) to 54 s (bands at 1,274 k-points) on 16 vCPUs (AMD EPYC), summing to 4.5 min.", "BoltzTraP2, band interpolation and Boltzmann transport, 5 runs (10 atoms, 8 bands): from 4 s (50 irreducible k-points) to 40 s (2,547 irreducible k-points) on 4 vCPUs (AMD EPYC), summing to 64 s.", "Together these used 76 vCPU-minutes."]}}